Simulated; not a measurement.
{"formula": "Rb2CdCl4", "space_group": "I4/mmm", "property": "point defect", "of": {"defect": "Ba on Rb's site"}, "method": {"name": "r²SCAN+rVV10 supercell at one k-point, searched from several starting structures in PBEsol, corrected for its size, and set against HSE06's band edges", "program": "VASP 6.6.1, with our DFT code for the band edges and the permittivity, and pydefect 0.10.1 for the correction"}, "notes": ["Charges from +1 to −1 were calculated, in a supercell of 56 atoms whose images lie 10.3 Å apart. There, at one mean-value k-point, away from Γ, VASP relaxed twelve defect structures with PBEsol, and then, with r²SCAN+rVV10, the best at each charge that the defect held. A relaxation stops, often at its first step in the second functional, once it is predicted to gain under 4 meV more in the first or 8 meV in the second, and that gain is counted. One that runs out of steps may have up to 50 meV left. The size correction (after Kumagai and Oba) uses a static permittivity of 5.1 to 11.2 by axis.", "Only the nearest neighbours are listed, so longer bonds may be left out.", "The remaining notes are on the crystal's structure and ground state.", "The gap of a halide in r²SCAN+rVV10 is typically 25 to 35% too narrow, by our tests."], "caution": "Some of these results are doubtful; see the notes after them.", "values": {"stable_charges": null, "transition_levels": null, "formation_energy_with_fermi_level_at_valence_band_top_eV": null, "formation_energy_with_fermi_level_in_mid_gap_eV": null}, "structure": {"cell": {"a": 5.17, "c": 16.116}, "sites": [["Rb", "4e", 0, 0, 0.3605], ["Cd", "2a", 0, 0, 0], ["Cl", "4c", 0, 0.5, 0], ["Cl", "4e", 0, 0, 0.1613]], "relaxed_in": "r²SCAN+rVV10", "starting_structure": "a calculated one from the Materials Project"}, "ground_state": {"method": "r²SCAN+rVV10", "program": "our DFT code", "energy_above_hull_meV_per_atom": 16, "magnetic_order": "none"}, "notes_on_the_results": {"notes": ["The band edges are HSE06's, by our DFT code, 4.6 eV apart. Aligned by the mean electrostatic potential, HSE06's valence-band top lies 0.51 eV below r²SCAN+rVV10's, and its conduction-band bottom 0.25 eV above r²SCAN+rVV10's, whose gap is 3.82 eV with the supercell's settings. Unless it is said below, a deep level stays put while those edges move, so its depth changes by that edge's shift.", "The defect's levels aren't settled, since at a charge of −1 the whole cell rearranged. Started from the same rearrangement, the perfect supercell gains nothing that matters in PBEsol, so the rearrangement is the defect's own, and reaches too far for this cell.", "The study goes on without counting those runs of the defect, so none of the numbers below is settled. As the Fermi level rises through the gap, the defect's charge goes from +1 to 0. (+1/0) lies 3.97 eV above the valence-band top and 0.61 eV below the conduction-band bottom: its electron traps itself on a single Cd (one with 6 Cl neighbours), though it is at the point of spreading. That comes from the closed shell's own orbital, counted from the band edge, which avoids the self-interaction that spreads such a carrier. This level moves with that edge, so HSE06's shift is no part of its depth. In our tests an electron that spreads this far over its neighbours came out up to 1 eV deeper than in HSE06, where that charge often wasn't stable.", "At a charge of +1, it has 9 Cl at 3.13 to 3.50 Å, where Rb had 9 Cl at 3.21 to 3.67 Å. At a charge of 0 the defect has the trapped electron. 36% of its orbital is on one Cd, with 21% in all on two more Cd, up to 5.2 Å away. The first Cd's 6 bonds to Cl, of 2.56 to 2.64 Å, lengthen by between 0.08 and 0.30 Å.", "Formation energy, not settled: −0.47 eV with the Fermi level in mid-gap (−2.76 eV at the valence-band top and 1.21 eV at the conduction-band bottom), under the conditions of growth that favour the defect most, with chemical potentials, counted from the elements at 0 K, of −4.57 eV for Ba and −2.36 eV for Rb, in equilibrium with elemental Cd, solid Rb₄CdCl₆ from the Materials Project, solid RbCdCl₃ from the Materials Project and solid BaCl₂ from the Materials Project. Where the energy is below zero, the defect would form until it had moved the Fermi level. These energies put the crystal 16 meV per atom above its competing phases of other formulas, which is within the functional's error, so it is taken as level with them, which narrows the chemical potentials' range or fixes them.", "At a charge of 0 the defect can capture a hole from the valence-band top, which frees 3.97 eV. Its luminescence isn't settled, since its levels aren't, so these numbers are only for information. The atoms then move, by 3.6 amu^½ Å in mass-weighted distance, and give 0.96 eV to phonons, so the emission peaks at 3.02 eV. Of that relaxation, 0.37 eV is the correction for the cell's size, mostly for the ions' polarisation beyond it. The motion and its forces are only those within the cell. By the forces that set off that motion, the phonons' mean energy is 27 meV, and so the Huang–Rhys factor is 35. That makes the band 0.38 eV wide at half its height in the cold, and 0.55 eV at 300 K. The two states' parabolas cross 2.4 eV up, which is the classical barrier to capture without light. Any error in HSE06's gap passes into these energies.", "At a charge of −1 at least one starting structure didn't settle, or rearranged the whole cell, and is left out. At a charge of −1 the extra electrons spread widely from each of the search's usual starting structures that settled in PBEsol, whose conduction band lies too low. So four distorted starting structures were relaxed again at a k-point where that band lies 0.92 eV higher. The lowest structure that kept those electrons localised is the best at that charge back at the usual k-point, but its distortion reaches too far for this cell. A DX centre isn't ruled out.", "These further numbers aren't settled. A state at a charge of −1 isn't counted, since the whole cell rearranged. If it is counted, then by r²SCAN+rVV10's own states, at +1, 0 and −1, without the trapped one, (+1/−1) lies 0.52 eV below the conduction-band bottom.", "The remaining notes are on the crystal's structure and ground state.", "Learned potentials relaxed some other structures of this formula and put them higher, and DFT didn't calculate them, so one may still be lower."], "on_the_method": {"known_error": "Twenty donors' levels were 0.15 eV from measured ones on average, but the seven deeper than 0.1 eV were 0.4 off and the worst 1.4; formation energies were 0.5 eV off for Schottky and Frenkel pairs, nearly all in halides, and a like calculation of neutral oxygen vacancies was 0.8 eV off."}}, "run_times": {"this_property": ["Our DFT code, r²SCAN single point, 2 runs (7 atoms): 6 s (75 k-points) and 11 s (200 k-points) on 4 vCPUs (AMD EPYC).", "Our DFT code, r²SCAN single point with band energies, 2 runs (7 atoms, 75 k-points): 8 s (bands at 14 k-points) and 11 s (bands at 50 k-points) on 4 vCPUs (AMD EPYC).", "Our DFT code, HSE06 single point with band energies (7 atoms, 32 k-points, bands at 2 k-points): 21 s on 16 vCPUs (AMD EPYC).", "Our DFT code, r²SCAN single point with band energies (7 atoms, 147 k-points, bands at 4 k-points): 11 s on 4 vCPUs (AMD EPYC).", "Our DFT code, r²SCAN DFPT Γ-point phonons, permittivity and Born charges with their ground state (7 atoms, 75 k-points, further k-points of its own for the field's response): 26 s on 16 vCPUs (AMD EPYC).", "pydefect, finite-size charge corrections, 18 runs: 2 s each on 4 vCPUs (AMD EPYC), summing to 36 s.", "Its runs, timed or not, include those on the perfect crystal, and any on an element, but not those behind its hull of competing phases."]}}